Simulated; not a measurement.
{"formula": "Co3Rh3Pt2", "space_group": "Pmmm", "property": "plasma frequency and Fermi velocity", "method": {"name": "r²SCAN", "program": "The DFT code and BoltzTraP2 26.3.1", "known_error": "In our tests on 28 metals, its plasma frequencies missed the measured ones by 13% in the median and were mostly too high, most of all in the magnets Fe and FeSn, at 1.7 and 2.6 times the measured."}, "notes": ["BoltzTraP2 interpolated the bands from 5670 irreducible k-points. The sums over the Fermi surface are at 300 K, without spin–orbit coupling. The plasma frequency is Drude's, unscreened. All electrons are taken to have one mean free path λ, which isn't calculated. Correlations that make electrons heavier are left out.", "These are the figures of the magnetic order that is given, and can change much with that order.", "The remaining notes are on the crystal's structure and ground state.", "r²SCAN puts the magnetic metals Cr, Fe and Co too low in energy beside many of their compounds, so one that has been made can seem unstable, most of all where that element is among its competing phases.", "The magnetic orders were compared without spin–orbit coupling, which is strong on Rh, and can change which is lowest.", "r²SCAN can give a metal moments that are too large, or that the real one lacks, and can choose the wrong order."], "values": {"plasma_frequency_eV": 5.46, "rms_fermi_velocity_1e5_m_per_s": 4.21, "resistivity_times_mean_free_path_1e-16_ohm_m2": 7.8, "lowest_plasma_frequency_eV": 5.04, "highest_plasma_frequency_eV": 5.89, "resistivity_times_mean_free_path_along_best_axis_1e-16_ohm_m2": 6.93, "resistivity_times_mean_free_path_along_worst_axis_1e-16_ohm_m2": 8.77, "spin_polarisation_of_current_percent": 13}, "structure": {"cell": {"a": 3.755, "b": 3.797, "c": 7.504}, "sites": [["Co", "1a", 0, 0, 0], ["Co", "2r", 0, 0.5, 0.2443], ["Rh", "1c", 0, 0, 0.5], ["Rh", "1f", 0.5, 0.5, 0], ["Rh", "1h", 0.5, 0.5, 0.5], ["Pt", "2s", 0.5, 0, 0.2454]], "relaxed_in": "r²SCAN", "starting_structure": "a calculated one from the Alexandria database"}, "ground_state": {"method": "r²SCAN", "program": "dft", "energy_above_hull_meV_per_atom": 29, "magnetic_order": "ferromagnetic"}, "notes_on_the_results": {"notes": ["The plasma frequency is 5.89 eV along c, 5.43 along b and 5.04 along a, with a root mean square of 5.46.", "The resistivity times λ is 6.93 × 10⁻¹⁶ Ω m² along c, 7.90 along b and 8.77 along a, with a harmonic mean of 7.80.", "The mean plasma frequency is 4.11 eV for the majority spin and 3.60 eV for the minority spin, which add in squares. In these sums the two spins have 0.32 and 0.54 states per eV and atom, with root-mean-square velocities of 5.16 and 3.52 × 10⁵ m/s. With one relaxation time, the current's spin polarisation is 13%, in favour of the majority spin."]}, "run_times": {"this_property": ["r²SCAN single point with band energies, 25 runs (8 atoms, 800 k-points, spin-polarised): from 11 s (bands at 125 k-points) to 66 s (bands at 472 k-points) on 16 vCPUs, summing to 11 min.", "BoltzTraP2, band interpolation and Boltzmann transport, 4 runs (8 atoms): from 22 s (21 bands, 322 irreducible k-points) to 51 s (21 bands, 2,119 irreducible k-points) on 4 vCPUs (AMD EPYC), summing to 2.2 min.", "BoltzTraP2, band interpolation and Boltzmann transport (8 atoms, 21 bands, 5,670 irreducible k-points): 2.1 min on 32 vCPUs (Intel Xeon).", "Together these used 4.2 vCPU-hours."]}}